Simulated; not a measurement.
{"formula": "Pr3Sb5O12", "space_group": "I-43m", "property": "phonon spectrum", "method": {"name": "harmonic phonons by finite displacements in r²SCAN", "program": "Our DFT code for the forces and phonopy 4.13 for the interpolation, with our own scripts for the force constants and sums", "known_error": "In our tests of r²SCAN on insulators without moments, the highest optical frequency at Γ, without any longitudinal shift, was typically 1.3% from the measured one (91 crystals) and the entropy at 298 K 1.2% (62), with nine in ten within about 6 and 4%, but one soft polar mode was 30% too low."}, "notes": ["The force constants are from frozen waves at 3 distinct wavevectors, on a superlattice that is at least 19 Å across.", "The LO–TO splitting is from Born charges and ε∞ found by perturbation theory in our DFT code with r²SCAN.", "The optical frequencies at Γ are without the shift of the longitudinal modes.", "The sums over the modes are given whether or not the crystal survives to each temperature, and leave out anharmonicity and thermal expansion.", "The sums also lack the part of the 4f electrons that are held in the core.", "An instability between the calculated wavevectors could be missed, as could a weak one to a uniform strain.", "The Debye temperature is that of a Debye spectrum with the same mean frequency, and can lie far from the usual one, which rests on the sound waves.", "The dispersion's lines are in the reciprocal axes of the conventional cell, and run from Γ up to the wave that doubles the primitive cell. A point with * is interpolated, which is least sure for the lowest branches, and can make a real mode imaginary. At ζ = 0 the longitudinal modes have their shift for that direction. Only the lowest and the highest modes are listed, and … stands for the rest.", "Our tests of these vibrations against measurement had no crystal with a partly filled 4f shell in the core.", "The values leave out spin–orbit coupling.", "The remaining notes are on the crystal's structure and ground state.", "Pr is calculated as trivalent, with its 4f electrons held in the core, so their moment and levels are left out. Its PAW file is pslibrary's, regenerated with an added f projector that was set by agreement with VASP.", "Pr's filled 4f level can really lie above the anions' bands, and narrow the gap greatly.", "The gap in r²SCAN is usually too narrow, unless a real 4f level lies inside it.", "The ground state's values with spin–orbit coupling are our DFT code's without it, plus the changes that VASP finds in r²SCAN, since our DFT code can't add it with our PAW files that hold 4f electrons in the core."], "values": {"has_imaginary_modes": false, "highest_frequency_cm-1": 704, "optical_frequencies_at_gamma_cm-1": [53, 53, 53, 71, 71, 71, 83, 83, 83, 92, 92, 92, 99, 101, 101, 101, 107, 107, 107, 110, 110, 121, 121, 132, 132, 132, 134, 134, 134, 136, 139, 139, 139, 150, 150, 150, 163, 171, 171, 171, 195, 195, 195, 208, 208, 208, 216, 216, 230, 230, 230, 231, 237, 237, 237, 240, 240, 240, 253, 253, 253, 257, 257, 278, 278, 278, 284, 284, 299, 299, 299, 303, 303, 303, 318, 321, 321, 365, 365, 365, 365, 417, 417, 417, 425, 425, 425, 457, 459, 459, 459, 501, 501, 531, 531, 531, 551, 551, 551, 560, 560, 577, 577, 577, 605, 621, 621, 621, 637, 637, 637, 665, 665, 677, 677, 677, 685], "highest_longitudinal_frequency_at_gamma_cm-1": 692, "frequencies_at_zone_boundary_cm-1": {"N": [41, 45, 51, 54, 57, 59, 60, 67, 71, 76, 76, 80, 82, 87, 91, 95, 96, 101, 106, 107, 111, 111, 118, 120, 123, 125, 128, 129, 132, 132, 134, 140, 141, 144, 145, 147, 149, 160, 160, 161, 161, 174, 177, 183, 189, 198, 203, 208, 209, 212, 213, 219, 222, 222, 230, 230, 231, 236, 238, 238, 245, 246, 250, 259, 262, 270, 272, 273, 282, 289, 291, 293, 294, 303, 305, 310, 315, 325, 330, 334, 345, 358, 365, 389, 407, 407, 412, 449, 450, 457, 458, 461, 464, 477, 493, 505, 518, 527, 544, 544, 549, 554, 557, 575, 582, 605, 610, 613, 615, 615, 625, 637, 638, 638, 667, 668, 672, 676, 677, 700], "H": [46, 46, 46, 64, 64, 64, 64, 64, 64, 72, 72, 72, 89, 89, 89, 100, 100, 100, 102, 102, 103, 103, 103, 117, 132, 132, 132, 140, 142, 142, 143, 143, 143, 148, 148, 148, 151, 151, 151, 160, 160, 160, 172, 172, 181, 202, 202, 202, 210, 210, 210, 216, 216, 216, 222, 222, 222, 238, 244, 244, 244, 247, 247, 247, 259, 259, 286, 286, 286, 289, 289, 289, 291, 291, 316, 316, 316, 318, 348, 348, 350, 350, 350, 398, 405, 405, 405, 458, 458, 458, 464, 464, 464, 475, 475, 525, 525, 525, 528, 548, 548, 548, 586, 586, 586, 604, 605, 605, 610, 610, 610, 642, 642, 642, 665, 665, 674, 674, 674, 704]}, "dispersion_cm-1": {"(ζ, 0, 0)": {"ζ = 0": [0, 0, 0, 53, 53, 53, 71, 71, 78, 83, 83, 83, 92, 92, 93, 99, 101, 101, 101, 107, 107, 110, 110, 111, 121, 121, 132, 132, 134, 134, 134, "…", 637, 637, 637, 665, 665, 677, 677, 685, 692], "ζ = 1/2*": [35, 35, 51, 57, 57, 59, 63, 63, 76, 79, 80, 80, 80, 88, 91, 91, 100, 100, 102, 106, 109, "…", 665, 668, 675, 676, 676, 701], "ζ = 1": [46, 46, 46, 64, 64, 64, 64, 64, 64, 72, 72, 72, 89, 89, 89, 100, 100, 100, 102, 102, 103, 103, 103, 117, 132, 132, 132, 140, 142, 142, 143, 143, 143, 148, 148, 148, 151, 151, 151, "…", 610, 610, 610, 642, 642, 642, 665, 665, 674, 674, 674, 704]}, "(ζ, ζ, 0)": {"ζ = 0": [0, 0, 0, 53, 53, 53, 71, 71, 78, 83, 83, 83, 92, 92, 93, 99, 101, 101, 101, 107, 107, 110, 110, 111, 121, 121, 132, 132, 134, 134, 134, "…", 637, 637, 637, 665, 665, 677, 677, 685, 692], "ζ = 1/4*": [25, 28, 43, 54, 54, 55, 65, 66, 76, 80, 83, 84, 87, 88, 91, "…", 666, 677, 677, 678, 697], "ζ = 1/2": [41, 45, 51, 54, 57, 59, 60, 67, 71, 76, 77, 80, 82, 87, 91, "…", 668, 672, 676, 677, 700]}, "(ζ, ζ, ζ)": {"ζ = 0": [0, 0, 0, 53, 53, 53, 71, 71, 78, 83, 83, 83, 92, 92, 93, 99, 101, 101, 101, 107, 107, 110, 110, 111, 121, 121, 132, 132, 134, 134, 134, "…", 637, 637, 637, 665, 665, 677, 677, 685, 692], "ζ = 1/2*": [49, 49, 51, 51, 51, 60, 60, 60, 72, 72, 72, 82, 89, 89, 89, 90, 104, 104, 113, 113, 113, 117, 117, 117, 123, 123, 123, 124, 124, 124, 142, 142, 143, 145, 145, 145, "…", 613, 613, 613, 635, 635, 635, 668, 668, 674, 674, 674, 700], "ζ = 1": [46, 46, 46, 64, 64, 64, 64, 64, 64, 72, 72, 72, 89, 89, 89, 100, 100, 100, 102, 102, 103, 103, 103, 117, 132, 132, 132, 140, 142, 142, 143, 143, 143, 148, 148, 148, 151, 151, 151, "…", 610, 610, 610, 642, 642, 642, 665, 665, 674, 674, 674, 704]}}, "density_of_states": {"bin_width_cm-1": 40, "percent_of_modes": [1, 8, 11, 13, 6, 11, 8, 8, 4, 2, 3, 6, 2, 5, 2, 7, 4, 1]}, "mean_frequency_cm-1": 297, "mean_frequency_by_element_cm-1": {"Pr": 141, "Sb": 163, "O": 392}, "debye_temperature_of_the_mean_frequency_K": 570, "widest_gap_cm-1": 23, "branch_groups": [{"branches": 84, "range_cm-1": [0, 398], "kinetic_energy_percent": {"O": 46, "Sb": 34, "Pr": 21}}, {"branches": 3, "range_cm-1": [405, 417], "kinetic_energy_percent": {"O": 92}}, {"branches": 27, "range_cm-1": [425, 642], "kinetic_energy_percent": {"O": 94}}, {"branches": 5, "range_cm-1": [665, 685], "kinetic_energy_percent": {"O": 93}}, {"branches": 1, "range_cm-1": [692, 704], "kinetic_energy_percent": {"O": 92}}], "zero_point_energy_meV_per_atom": 55.2, "vibrational_free_energy_meV_per_atom": {"50 K": 55, "100 K": 52, "200 K": 39, "298 K": 18, "600 K": -86, "1000 K": -280}, "vibrational_entropy_J_per_K_mol_atoms": {"50 K": 2.5, "100 K": 7.6, "200 K": 17.1, "298 K": 24.7, "600 K": 40.2, "1000 K": 52.5}, "isochoric_heat_capacity_J_per_K_mol_atoms": {"50 K": 4.7, "100 K": 10.4, "200 K": 17.1, "298 K": 20.4, "600 K": 23.6, "1000 K": 24.4}, "isochoric_specific_heat_at_298_K_J_per_g_K": 0.333, "mean_on_site_force_constant_N_per_m": {"Pr": 222, "Sb": 307, "O": 173}, "rms_displacement_along_one_axis_at_298_K_Å": {"Pr": 0.081, "Sb": 0.083, "O": 0.097}, "rms_displacement_along_one_axis_at_0_K_Å": {"Pr": 0.034, "Sb": 0.035, "O": 0.06}}, "structure": {"cell": {"a": 11.112}, "sites": [["Pr", "12d", 0.25, 0.5, 0], ["Sb", "8c", 0.2476, 0.2476, 0.2476], ["Sb", "12e", 0.2797, 0, 0], ["O", "24g", 0.0971, 0.0971, 0.3897], ["O", "24g", 0.138, 0.138, 0.6671]], "relaxed_in": "r²SCAN", "starting_structure": "a measured one from the Crystallography Open Database"}, "ground_state": {"method": "r²SCAN", "program": "our DFT code", "energy_above_hull_meV_per_atom": 0, "magnetic_order_without_4f_moments": "none"}, "notes_on_the_results": {"notes": ["The zone's boundary is listed only where a wave doubles the cell. The softest mode there has 55% of its kinetic energy on Sb, 33% on Pr and 11% on O, and moves the atoms mostly across the wavevector. Sb moves furthest."]}, "run_times": {"this_property": ["Our DFT code, r²SCAN single point (40 atoms, 16 k-points): 37 s on 4 vCPUs (AMD EPYC).", "Our DFT code, r²SCAN single point, 53 runs: from 14 s (40 atoms, 16 k-points) to 56 s (80 atoms, 2×2×2 k-mesh) on 16 vCPUs, summing to 29 min.", "Our DFT code, r²SCAN DFPT permittivity and Born charges with their ground state (40 atoms, 3×3×3 k-mesh, 4×4×4 k-mesh for the field's response in a reduced basis): 6.7 min on 16 vCPUs (AMD EPYC).", "phonopy, phonon spectrum and thermal properties from given force constants (40 atoms): 4 s on 4 vCPUs (AMD EPYC).", "phonopy, phonon density of states from given force constants (40 atoms): 2 s on 4 vCPUs (AMD EPYC).", "phonopy, phonon dispersion from given force constants (40 atoms): 2 s on 4 vCPUs (AMD EPYC).", "Together these used 9.5 vCPU-hours."]}}